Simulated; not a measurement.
{"formula": "Ag4Zn6F19", "space_group": "C2", "property": "band gap", "method": {"name": "HSE06, without phonons or spin–orbit coupling", "program": "dft", "known_error": "We have no test on such magnets, and in our tests on 44 magnetic insulators of 3d metals HSE06 missed the measured gap by 0.7 eV on average."}, "notes": ["The least direct gap is taken within one spin.", "HSE06's band edges were sought on its k-mesh, at points where the ground state's bands lie at or near their edges, and where its own levels pointed to a narrower gap. So a place that symmetry doesn't fix is usually taken from those bands, and is only rough.", "Coordinates of k are in the reciprocal axes of the conventional cell.", "The remaining notes are on the crystal's structure and ground state.", "Without a U, r²SCAN can turn an insulating oxide or halide with moments into a metal.", "r²SCAN can give a metal moments that are too large, or that the real one lacks, and can choose the wrong order."], "values": {"band_gap_eV": 0.18, "gap_type": "indirect", "valence_top_at": "near k = (0.61, 0, −0.56)", "conduction_bottom_at": "Γ", "least_direct_gap_eV": 0.26, "least_direct_gap_at": "Γ", "sizes_of_the_largest_moments_within_atomic_spheres_μB": {"Ag": 0.53, "F": 0.21}}, "structure": {"cell": {"a": 12.798, "b": 9.151, "c": 9.109, "beta": 133.48}, "sites": [["Ag", "4c", 0.1452, 0, 0.5026], ["Ag", "4c", 0.1593, 0.2489, 0.8167], ["Zn", "2a", 0, 0.3138, 0], ["Zn", "2a", 0, 0.9641, 0], ["Zn", "4c", 0.0077, 0.637, 0.178], ["Zn", "4c", 0.1923, 0.6328, 0.6891], ["F", "2b", 0, 0.2048, 0.5], ["F", "2b", 0, 0.5591, 0.5], ["F", "2b", 0, 0.8976, 0.5], ["F", "4c", 0.0123, 0.1383, 0.865], ["F", "4c", 0.0355, 0.4279, 0.851], ["F", "4c", 0.0482, 0.8497, 0.2273], ["F", "4c", 0.1481, 0.6353, 0.1396], ["F", "4c", 0.1658, 0.698, 0.8692], ["F", "4c", 0.1964, 0.5983, 0.4745], ["F", "4c", 0.2107, 0.3165, 0.2522], ["F", "4c", 0.213, 0.9508, 0.1674]], "relaxed_in": "r²SCAN", "starting_structure": "a calculated one from the Alexandria database"}, "ground_state": {"method": "r²SCAN", "program": "dft", "energy_above_hull_meV_per_atom": 87, "band_gap_eV": 0.0, "magnetic_order": "ferromagnetic"}, "notes_on_the_results": {"notes": ["Both edges belong to the minority spin.", "The remaining notes are on the crystal's structure and ground state.", "The crystal's relaxation began in space group I23 with 29 atoms in the primitive cell, and didn't keep that symmetry.", "The ground state's Fermi level lies about 0.6 eV below a gap of about 2.5 eV, with 3 holes between them for every 29 atoms."]}, "run_times": {"this_property": ["HSE06 single point with band energies, 3 runs (29 atoms, 45 k-points, spin-polarised): from 1.8 min (bands at 5 k-points) to 3.3 min (bands at 7 k-points) on 32 vCPUs, summing to 6.9 min.", "PBEsol+U single point, 2 runs (29 atoms, 2×2×2 k-mesh, spin-polarised): 14 s each on 4 vCPUs (AMD EPYC).", "PBEsol+U search for the lowest filling of the orbitals (29 atoms, 2×2×2 k-mesh, spin-polarised, light settings): 2.3 min on 4 vCPUs (Intel Xeon).", "Together these used 3.8 vCPU-hours."]}}